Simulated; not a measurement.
{"reaction": "ZnCl2(PMe3) → ZnCl2 + PMe3", "what": "Loss of PMe3 from dichloro(trimethylphosphine)zinc as a neutral molecule, in the gas", "ligands": {"PMe3": "trimethylphosphine"}, "about": "Each species is calculated as one uncharged molecule in vacuum, in its lowest form found, whatever its form in a real solid, liquid or vapour. Molecules are chosen to fill series, and some have never been made.", "series": ["Loss of PMe3 from MCl2(PMe3) as a neutral molecule, in the gas", "Loss of L from ZnCl2L as a neutral molecule, in the gas", "Loss of PMe3 from Zn(PMe3)Z2 as a neutral molecule, in the gas"], "method": {"program": "The DFT code, in Gaussian basis sets, with all electrons and scalar relativity (X2C).", "structures": "Shapes, conformers and spins were searched with the learned potential OrbMol-v2. The lowest few of each spin were then relaxed in PBE0-D3(BJ), which also gave the harmonic vibrations. That used x2c-TZVPPall on C and H, and the energies' basis on other atoms.", "energies": "Single points on those structures, each with a search for lower electronic states, in x2c-TZVPPall (quadruple zeta from K on) with added diffuse functions, and with no counterpoise correction. Open shells are unrestricted, and so is a singlet where that lowers it. Each species has the spin that is lowest in ωB97M-V, which is the main method. ωB97M(2) is a double hybrid.", "CCSD(T)": "On restricted Hartree–Fock orbitals, in x2c-TZVPPall, plus MP2's change on going to x2c-QZVPPall with added diffuse functions. Hf to Hg instead have cc-pwCVTZ-PP and cc-pwCVQZ-PP, with core potentials. The valence is correlated, with any shells just under it, and the rest is frozen. It isn't extrapolated to a complete basis.", "thermal_terms": "An ideal gas at 1 bar, of rigid rotors with PBE0-D3(BJ)'s unscaled harmonic vibrations. The entropy of modes under about 100 cm⁻¹ is damped by Grimme's formula. Only one conformer counts, so entropies and free energies of floppy molecules are rough. All the methods share these terms, and the spin–orbit shift.", "charges_and_bond_orders": "Intrinsic charges and spin populations come from the DFT code's own form of intrinsic atomic orbitals, and bond orders are Wiberg–Mayer indices in similar orbitals.", "spin_orbit_coupling": "Only degenerate radicals' first-order lowering is counted, from their PBE0 orbitals, or for a free atom from the DFT code's built-in PBE atom."}, "check_against_measurements": "This reaction counts as unchecked, as the check had too few cases like it. On 25 measured binding enthalpies of neutral ligands (mostly CO on transition metals, and amines and ethers on group 13), ωB97M-V is off by a mean of 13 kJ/mol (12%), and misses the marks that were set beforehand.", "check_of_the_search": "Of 139 random reactions that were searched again, with 2.5 times the effort and other random starts, 0 of 263 species and 2 of 32 saddles came out over 4 kJ/mol lower. The largest fall in a barrier was 41 kJ/mol (13%). The reaction enthalpies moved by a mean of 0.1 kJ/mol (0.04%). That leaves out 1 whose repeat hadn't ended.", "products_less_reactants": {"enthalpy_at_298_K_kJ_per_mol": {"ωB97M-V": 94.0, "PBE0-D3(BJ)": 104.9, "r²SCAN-D4": 105.7, "ωB97M(2)": 97.1, "CCSD(T)": 97.9}, "agreement": "The 5 values agree on its sign. They span 12 kJ/mol, or 12% of ωB97M-V's.", "its_parts_kJ_per_mol": {"ωB97M-V electronic energy": 99.7, "spin–orbit shift": 0.0, "PBE0-D3(BJ) zero-point energy": -4.1, "heating to 298 K": -1.7}, "PBE0-D3(BJ)_entropy_at_298_K_J_per_mol_K": 121, "ωB97M-V_Gibbs_energy_at_1_bar_kJ_per_mol": {"298 K": 58, "500 K": 31, "700 K": 4}, "D3(BJ)_dispersion's_part_of_PBE0's_value_kJ_per_mol": 16.1}, "the_broken_bond_in_PBE0-D3(BJ)": {"ligand": "PMe3", "distances_Å": {"Zn–P": 2.386}, "bond_order": 0.31, "relaxed_force_constant_N_per_m": 84, "ligand's_intrinsic_charge_e": 0.18, "ligand's_Bader_charge_e": 0.28, "electronic_energy_to_part_the_unrelaxed_fragments_kJ_per_mol": 167, "their_relaxation_afterwards_kJ_per_mol": {"the rest": -44, "the ligand": -13}}, "ceilings_on_the_rate": {"method": "A rough ceiling, as no path was searched: the equilibrium constant, times the rate at which the two products would rejoin if every collision of hard spheres 5 Å across did so, and at most kT/h. A barrier to rejoining, a change of spin or the need to line up makes the real rate lower, perhaps by powers of ten. It's the forward rate alone, in the high-pressure limit, so a small molecule at a reactor's pressure can be far slower, and a surface far faster. The rates aren't checked against measurements, and an error of 10 kJ/mol changes one 8-fold at 300 °C. The methods share their entropies, whose error can be tenfold too, and isn't in the spread.", "200 °C": {"log10_of_the_rate_per_s": {"ωB97M-V": 5.9, "PBE0-D3(BJ)": 4.7, "r²SCAN-D4": 4.6, "ωB97M(2)": 5.6, "CCSD(T)": 5.5}, "spread_across_methods_in_powers_of_ten": 1.3, "in_ωB97M-V": {"set_by": "the products' parting", "ΔH_kJ_per_mol": 92, "log10_of_the_prefactor_of_exp(−ΔH/RT)_per_s": 16.1}}, "300 °C": {"log10_of_the_rate_per_s": {"ωB97M-V": 7.8, "PBE0-D3(BJ)": 6.8, "r²SCAN-D4": 6.7, "ωB97M(2)": 7.5, "CCSD(T)": 7.4}, "spread_across_methods_in_powers_of_ten": 1.1, "in_ωB97M-V": {"set_by": "the products' parting", "ΔH_kJ_per_mol": 91, "log10_of_the_prefactor_of_exp(−ΔH/RT)_per_s": 16.1}}, "400 °C": {"log10_of_the_rate_per_s": {"ωB97M-V": 9.1, "PBE0-D3(BJ)": 8.2, "r²SCAN-D4": 8.2, "ωB97M(2)": 8.8, "CCSD(T)": 8.8}, "spread_across_methods_in_powers_of_ten": 0.9, "in_ωB97M-V": {"set_by": "the products' parting", "ΔH_kJ_per_mol": 90, "log10_of_the_prefactor_of_exp(−ΔH/RT)_per_s": 16.0}}}, "species": [{"species": "ZnCl2(PMe3)", "name": "dichloro(trimethylphosphine)zinc", "formula": "C3H9Cl2PZn", "spin": "singlet", "starts_relaxed": {"by the learned potential": 40, "by DFT, until clearly higher": 2}, "in_PBE0-D3(BJ)": {"bonds_to_the_centre": [{"ligand": "Cl", "count": 1, "distances_Å": {"Zn–Cl": 2.14}, "bond_order": 0.4, "relaxed_force_constant_N_per_m": 187, "ligand's_intrinsic_charge_e": -0.74}, {"ligand": "Cl", "count": 1, "distances_Å": {"Zn–Cl": 2.156}, "bond_order": 0.37, "relaxed_force_constant_N_per_m": 165, "ligand's_intrinsic_charge_e": -0.75}, {"ligand": "PMe3", "count": 1, "distances_Å": {"Zn–P": 2.386}, "bond_order": 0.31, "relaxed_force_constant_N_per_m": 84, "ligand's_intrinsic_charge_e": 0.18}], "angles_degrees": {"Cl–Zn–Cl": [139], "Cl–Zn–P": [105, 115]}, "centre's_charge_e": {"intrinsic": 1.32, "Bader": 1.02}, "dipole_moment_D": 8.3, "highest_filled_level_eV": -7.41, "orbital_gap_eV": 6.63, "zero_point_energy_kJ_per_mol": 306.1, "entropy_at_298_K_J_per_mol_K": 468, "strongest_harmonic_infrared_bands_[cm⁻¹,km/mol]": [[337, 27], [417, 77], [968, 51], [982, 80], [1316, 26]], "atoms_Å": "Zn 0.000 0.000 0.000; Cl -0.977 -1.819 0.562; Cl -0.491 2.064 -0.386; C 3.118 -1.796 -0.205; P 2.364 -0.150 -0.289; C 3.239 0.843 0.953; C 2.892 0.551 -1.875; H 2.692 -2.425 -0.987; H 2.876 -2.250 0.757; H 4.201 -1.746 -0.326; H 2.850 1.862 0.922; H 3.052 0.434 1.946; H 4.313 0.854 0.763; H 2.478 1.556 -1.964; H 3.981 0.592 -1.948; H 2.499 -0.054 -2.692"}}, {"species": "ZnCl2", "name": "zinc dichloride", "formula": "Cl2Zn", "spin": "singlet", "starts_relaxed": {"by the learned potential": 8, "by DFT, until clearly higher": 3}, "in_PBE0-D3(BJ)": {"bonds_to_the_centre": [{"ligand": "Cl", "count": 2, "distances_Å": {"Zn–Cl": 2.066}, "bond_order": 0.51, "relaxed_force_constant_N_per_m": 273, "ligand's_intrinsic_charge_e": -0.67}], "angles_degrees": {"Cl–Zn–Cl": [180]}, "centre's_charge_e": {"intrinsic": 1.34, "Bader": 1.11}, "dipole_moment_D": 0.0, "highest_filled_level_eV": -9.17, "orbital_gap_eV": 7.49, "zero_point_energy_kJ_per_mol": 6.6, "entropy_at_298_K_J_per_mol_K": 274, "strongest_harmonic_infrared_bands_[cm⁻¹,km/mol]": [[109, 24], [519, 76]], "atoms_Å": "Zn 0.000 0.000 0.000; Cl 1.932 -0.176 0.710; Cl -1.933 0.175 -0.709"}}, {"species": "PMe3", "name": "trimethylphosphine", "formula": "C3H9P", "smiles": "CP(C)C", "spin": "singlet"}], "run_times": ["search over shapes, conformers and spins, with the learned potential OrbMol-v2, 3 runs (3 to 16 atoms): 10 to 49 s each on 4 vCPUs (AMD EPYC, Intel Xeon).", "PBE0-D3(BJ) relaxations and vibrations, in the DFT code (16 atoms): 202 s on 8 vCPUs (AMD EPYC).", "single points in four functionals, with PBE0's charges and bond orders, in the DFT code (16 atoms): 120 s on 8 vCPUs (AMD EPYC).", "PBE0-D3(BJ) relaxations and vibrations, in the DFT code, 2 runs (3 to 13 atoms): 23 to 43 s each on 4 vCPUs (AMD EPYC).", "single points in four functionals, with PBE0's charges and bond orders, in the DFT code, 2 runs (3 to 13 atoms): 15 to 56 s each on 4 vCPUs (AMD EPYC).", "CCSD(T) in a triple-zeta basis, and MP2 in a quadruple-zeta one, in the DFT code, 2 runs (13 to 16 atoms): 18 to 511 s each on 16 vCPUs (AMD EPYC).", "CCSD(T) in a triple-zeta basis, and MP2 in a quadruple-zeta one, in the DFT code (3 atoms): 9 s on 4 vCPUs (AMD EPYC).", "PBE0-D3(BJ) single points of the two unrelaxed fragments, in the DFT code (3 atoms): 6 s on 4 vCPUs (AMD EPYC)."]}